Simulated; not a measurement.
{"formula": "Ba6Pd2Ge", "space_group": "Fmmm", "property": "plasma frequency and Fermi velocity", "method": {"name": "r²SCAN+rVV10", "program": "The DFT code and BoltzTraP2 26.3.1", "known_error": "In our tests on 28 metals, its plasma frequencies missed the measured ones by 13% in the median and were mostly too high, most of all in the magnets Fe and FeSn, at 1.7 and 2.6 times the measured."}, "notes": ["BoltzTraP2 interpolated the bands from 369 irreducible k-points. The sums over the Fermi surface are at 300 K, without spin–orbit coupling. The plasma frequency is Drude's, unscreened. All electrons are taken to have one mean free path λ, which isn't calculated. Correlations that make electrons heavier are left out.", "These are the figures of the magnetic order that is given, and can change much with that order."], "values": {"plasma_frequency_eV": 0.99, "rms_fermi_velocity_1e5_m_per_s": 2.24, "resistivity_times_mean_free_path_1e-16_ohm_m2": 119, "lowest_plasma_frequency_eV": 0.76, "highest_plasma_frequency_eV": 1.16, "resistivity_times_mean_free_path_along_best_axis_1e-16_ohm_m2": 89.1, "resistivity_times_mean_free_path_along_worst_axis_1e-16_ohm_m2": 197}, "structure": {"cell": {"a": 5.632, "b": 15.485, "c": 16.772}, "sites": [["Ba", "8h", 0, 0.3805, 0], ["Ba", "16m", 0, 0.1164, 0.1691], ["Pd", "8i", 0, 0, 0.3365], ["Ge", "4a", 0, 0, 0]], "relaxed_in": "r²SCAN+rVV10", "starting_structure": "a calculated one from the Alexandria database"}, "ground_state": {"method": "r²SCAN+rVV10", "program": "dft", "energy_above_hull_meV_per_atom": null, "magnetic_order": "antiferromagnetic"}, "notes_on_the_results": {"notes": ["The plasma frequency is 1.16 eV along a, 1.01 along b and 0.76 along c, with a root mean square of 0.99. On their own k-mesh, these sums have 0.30 states per eV and atom at the Fermi level.", "The resistivity times λ is 89.1 × 10⁻¹⁶ Ω m² along a, 113 along b and 197 along c, with a harmonic mean of 119.", "The remaining notes are on the crystal's structure and ground state.", "The spin density's absolute value adds up to 1.57 μB per formula unit, and the moments within atomic spheres, without their signs, to 0.12. Before it's relaxed, this state lies 7.5 meV per atom below the one without spin. DFT often gives a metal weak moments that the real one lacks, so this one's may not be real.", "The lowest ferrimagnetic state lies 5.5 meV per atom above this one, with the full k-points and before either is relaxed.", "The energy above the hull has no value, since the competing phases weren't searched for spins that no one atom holds, which could lower them too. The crystal's state without spin lies at least 77 meV per atom above the hull, by our list of measured and predicted phases in the same method, and perhaps much more."]}, "run_times": {"this_property": ["r²SCAN+rVV10 single point with band energies, 7 runs (18 atoms, 160 k-points, spin-polarised): from 2.0 min (bands at 60 k-points) to 6.8 min (bands at 369 k-points) on 16 vCPUs (Intel Xeon), summing to 31 min.", "BoltzTraP2, band interpolation and Boltzmann transport, 4 runs (18 atoms): from 4 s (18 bands, 369 irreducible k-points) to 6 s (18 bands, 139 irreducible k-points) on 4 vCPUs, summing to 20 s.", "Together these used 8.4 vCPU-hours."]}}